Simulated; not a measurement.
{"formula": "PbCdIn2Br6", "space_group": "P4mm", "property": "refractive index and optical absorption", "method": {"name": "r²SCAN+rVV10 by independent particles, moved to HSE06's gap, without excitons, local fields, phonons or spin–orbit coupling", "program": "dft", "known_error": "In our tests on 54 crystals with direct gaps over 1.2 eV, it missed the refractive index measured below the gap by 3% on average, while Abbe numbers were about a quarter too high, and absorption near the edge was often only half the measured."}, "notes": ["If p, d or f levels of Pb form a band edge, spin–orbit coupling mixes them, which can shrink the spread between polarisations.", "The onsets share the error of HSE06's gap. In our tests on ten halides of Tl or Pb, HSE06 without spin–orbit coupling missed the measured gap by 0.3 eV on average, either way.", "In our tests on five halides of Tl or Pb, HSE06's gap with the coupling was 0.4 to 1.0 eV narrower than the measured one.", "The remaining notes are on the crystal's structure and ground state.", "Without spin–orbit coupling, the gap in r²SCAN+rVV10 of a halide of Tl or Pb is typically about 10% too narrow.", "With spin–orbit coupling a gap in r²SCAN+rVV10 is usually too narrow, so it needn't be nearer the real one than the gap without."], "caution": "Some of these results are doubtful; see the notes after them.", "values": {"refractive_index_at_long_wavelengths": 2.11, "electronic_permittivity": 4.45, "refractive_index_at_589_nm": 2.23, "refractive_index_at_589_nm_by_polarisation": {"across c": 2.22, "along c": 2.23}, "birefringence_at_long_wavelengths": 0.008, "birefringence_at_589_nm": 0.002, "abbe_number": 12, "onset_of_direct_absorption_at_1_per_μm_eV": 3.43, "onset_above_band_gap_eV": 0.43, "onset_of_direct_absorption_at_10_per_μm_eV": 3.65, "direct_absorption_at_589_nm_per_μm": 0, "efficiency_of_an_ideal_solar_cell_0.5_μm_thick_by_direct_absorption_percent": 1.3}, "structure": {"cell": {"a": 7.766, "c": 6.037}, "sites": [["Pb", "1a", 0, 0, 0], ["Cd", "1b", 0.5, 0.5, 0.0137], ["In", "2c", 0.5, 0, 0.5806], ["Br", "1a", 0, 0, 0.4725], ["Br", "1b", 0.5, 0.5, 0.4379], ["Br", "4d", 0.2618, 0.2618, 0.8855]], "relaxed_in": "r²SCAN+rVV10", "starting_structure": "a calculated one from the Alexandria database"}, "ground_state": {"method": "r²SCAN+rVV10", "program": "dft", "energy_above_hull_meV_per_atom": 105, "magnetic_order": "none"}, "notes_on_the_results": {"notes": ["Every transition is moved up by 0.48 eV, which makes the least direct gap 3.42 eV, as in HSE06. The band gap in HSE06 is 3.00 eV, and without phonons nothing is absorbed between the two.", "The transition across r²SCAN+rVV10's least direct gap, at X, is allowed: its Kane energy 2|p|²/m is 1.55 eV, as a mean over polarisations (2.3 across c and 0.00 along c).", "Some polarisation reaches 1 per μm at 3.42 eV, and at 3.58 eV all of them do, a spread of 0.16 eV. By axis, it is first reached at 3.42 eV across c and 3.58 eV along c.", "Up to 10 eV, the mean ε₂, smoothed by 0.1 eV, has a peak of 9.0 at 5.5 eV.", "Sunlight (AM1.5G) offers 1.8 mA/cm² above the band gap of 3.00 eV, of which a film 500 nm thick on a mirror, with no reflection at its front, absorbs 0.5 by direct transitions. With only the radiative loss of a perfect absorber with that gap, a film's efficiency would be 1.3%. With so indirect a gap a real film also absorbs with a phonon's help, as silicon does, and could be far more efficient.", "Spin–orbit coupling, which is left out, narrows the least direct gap by 0.47 eV, and may move the onsets by as much. A solar cell's efficiency could be far from this one.", "The remaining notes are on the crystal's structure and ground state.", "The crystal's strongest bonds, judged by their lengths, formed layers before its relaxation, and now form a three-dimensional network."]}, "run_times": {"this_property": ["HSE06 single point with band energies (10 atoms, 36 k-points, bands at 4 k-points): 21 s on 16 vCPUs (Intel Xeon).", "r²SCAN+rVV10 single point with independent-particle optics (10 atoms, 48 k-points, 12-point k-mesh for the optics, 113 bands, k·p interpolation between the k-points): 27 s on 4 vCPUs (AMD EPYC).", "r²SCAN+rVV10 single point with independent-particle optics (10 atoms, 48 k-points, 1 k-point for the optics, 25 empty bands): 15 s on 4 vCPUs (AMD EPYC).", "Together these used 8.4 vCPU-minutes."]}}